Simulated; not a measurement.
{"formula": "V3Ir", "space_group": "Pm-3n", "property": "relaxed structure and ground state", "method": {"name": "LDA", "program": "dft", "in_general": "The crystal is relaxed with density functional theory in a plane-wave PAW code, using LDA, the local density approximation, with spin. DFT starts from a learned potential's guess (PET-MAD or PET-OMat) where that lies near the starting structure, and from the starting structure too where the guess goes far. A few collinear magnetic orders are tried wherever a moment survives, and the relaxation keeps the starting symmetry unless such an order lowers it. All this is at 0 K, for perfectly ordered crystals, without zero-point energy, spin–orbit coupling, a Hubbard U or long-range dispersion forces.", "caveats": ["Its PAW files were made for PBE, and in tests two programs' LDA formation energies typically differed by 0.01 eV per atom, and by 0.02 in oxides."]}, "values": {"volume_Å3_per_atom": 12.9, "density_g_per_cm3": 11.1, "formation_energy_eV_per_atom": -0.501, "band_gap_eV": 0.0, "magnetic_order": "none"}, "structure": {"cell": {"a": 4.691}, "sites": [["V", "6c", 0.25, 0, 0.5], ["Ir", "2a", 0, 0, 0]], "relaxed_in": "LDA", "starting_structure": "a measured one from the Crystallography Open Database", "before_relaxation": {"space_group": "Pm-3n", "cell": {"a": 4.786}, "sites": [["V", "6c", 0.25, 0, 0.5], ["Ir", "2a", 0, 0, 0]]}}, "measured": ["Measured at an unlisted temperature: a = 4.786 Å (Giessen et al., Journal of the Less-Common Metals 13, 62, 1967; COD 1523683). The relaxed volume is 5.8% smaller."], "notes_on_the_results": {"notes": ["Relaxed V₃Ir: space group Pm-3n, 8 atoms in the primitive cell, 12.90 Å³ per atom, 11.10 g/cm³", "Neighbours: V has 10 V (2 at 2.35 and 8 at 2.87 Å) and 4 Ir at 2.62 Å. Ir has 12 V at 2.62 Å [icosahedron].", "Formation energy: −0.501 eV per atom, from bcc V (space group Im-3m) and fcc Ir (space group Fm-3m).", "Magnetism: no moments. No lower state came from starting with parallel or opposed spins.", "Band gap (LDA): none, so it is a metal. The density of states at the Fermi level, averaged over about 0.1 eV, is 0.64 per eV per atom."]}, "run_times": {"this_calculation": ["LDA single point, 10 runs: from 2 s (8 atoms, 500 k-points, light settings) to 96 s (16 atoms, 250 k-points, spin-polarised, light settings) on 4 vCPUs, summing to 4.7 min.", "LDA single point (16 atoms, 6×6×6 k-mesh, spin-polarised, light settings): 10 s on 16 vCPUs (AMD EPYC).", "LDA relaxation (8 atoms, 500 k-points, 4 steps): 15 s on 4 vCPUs (Intel Xeon).", "LDA single point with band energies, 2 runs (8 atoms, 500 k-points, bands at 85 k-points): 6 to 11 s each on 4 vCPUs.", "Together these used 24 vCPU-minutes."]}}